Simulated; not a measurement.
{"formula": "Au7Ga2", "space_group": "P-62m", "property": "Bader charges", "method": {"name": "r²SCAN, with Bader's analysis of the density", "program": "our DFT code", "known_error": "In our tests on over 100 crystals, our DFT code's and VASP's mean charges of an element differed by 0.01 e in the median, and by about 0.3 e at most, in perchlorates, where our DFT code's match a calculation with all the electrons."}, "notes": ["Sites are numbered by element in the order of the structure's list, and are given only where an element's atoms differ by 0.05 e or more.", "A Bader charge is not an oxidation state: in a salt it's usually smaller, and in an alloy it also counts how the atoms share the space.", "Our own script averages the atoms' charges, and gives any maximum of the density on a bond between two like atoms of a non-metal or metalloid to those atoms.", "Electrons between the atoms, as in an electride, count as an atom's unless the density has a maximum there.", "The values leave out spin–orbit coupling."], "values": {"mean_charges_e": {"Au": -0.21, "Ga": 0.73}, "charges_of_unlike_sites_e": {"Au1": -0.24, "Au2": -0.2, "Au3": -0.17, "Au4": -0.15, "Au5": -0.19, "Au6": -0.28}, "mean_basin_volumes_Å3": {"Au": 18.5, "Ga": 12.4}}, "structure": {"cell": {"a": 7.724, "c": 8.97}, "sites": [["Au", "1a", 0, 0, 0], ["Au", "2d", "1/3", "2/3", 0.5], ["Au", "3f", 0.3694, 0, 0], ["Au", "3g", 0.7278, 0, 0.5], ["Au", "6i", 0.3569, 0, 0.33], ["Au", "6i", 0.6828, 0, 0.168], ["Ga", "2e", 0, 0, 0.3045], ["Ga", "4h", "1/3", "2/3", 0.1904]], "relaxed_in": "r²SCAN", "starting_structure": "a measured one from the Crystallography Open Database"}, "ground_state": {"method": "r²SCAN", "program": "our DFT code", "energy_above_hull_meV_per_atom": 27, "magnetic_order": "none"}, "run_times": {"this_property": ["Our DFT code, r²SCAN single point with Bader charges (27 atoms, 294 k-points): 52 s on 16 vCPUs (AMD EPYC)."]}}